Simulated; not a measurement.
{"formula": "NiPdZnGa", "space_group": "P4mm", "property": "orbital make-up of the electronic states", "method": {"name": "r²SCAN, with Löwdin's projections of the states", "program": "our DFT code", "known_error": "In our tests on 61 crystals, our DFT code and VASP agreed within 0.05 eV on a centre and 1 point on a share nine times in ten, but another choice of orbitals often changes a share by 10 to 60% of itself, and typically moves a centre by 0.1 eV, or by 0.3 for an early metal's d and 0.7 for a metal's p."}, "notes": ["Our DFT code projects the states on free atoms' orbitals, made orthogonal by Löwdin's method, and our own script averages over energy, so counts and shares are approximate.", "A shell's centre is the mean energy of the middle 80% of its filled states, over all its element's atoms, and its marks are the means around their 10% and 90% points. Its count includes its share of the bonds, so a formally empty shell has one too.", "In our tests against measurement (in arXiv:1505.05245 and arXiv:2007.11150), r²SCAN put the d states of Zn and Cd 1.6 to 3.2 eV too high.", "Energies are from the Fermi level, and states are counted down to −12 eV, or −17 for Zn 3d, Ga 4s and Ga 4p. A shell may have gaps between its marks, so its centre is a mean and needn't be a level. Weight in a distant band can pull a mark far out, and the centre too.", "Densities of states are of both spins, and are converged to about 5%, except beside narrow peaks and in dips. Those at the Fermi level are averaged over about 0.1 eV, so beside a steep edge they take in its tail.", "The rest of the states lies in shells that aren't named, such as most elements' outer s, or in no orbital, as between the atoms. Most metals' empty p shells aren't projected on, so their neighbours' counts and shares take in part of that weight."], "values": {"filled_shells": {"Ni 3d": {"electrons_per_atom": 9.0, "centre_eV": -1.99, "lower_mark_eV": -3.6, "upper_mark_eV": -1.0}, "Pd 4d": {"electrons_per_atom": 9.4, "centre_eV": -3.61, "lower_mark_eV": -5.8, "upper_mark_eV": -2.0}, "Zn 3d": {"electrons_per_atom": 10.0, "centre_eV": -7.54, "lower_mark_eV": -7.9, "upper_mark_eV": -6.8}, "Ga 4s": {"electrons_per_atom": 1.1, "centre_eV": -7.76, "lower_mark_eV": -10.5, "upper_mark_eV": -3.4}, "Ga 4p": {"electrons_per_atom": 2.5, "centre_eV": -4.47, "lower_mark_eV": -8.6, "upper_mark_eV": -1.0}}, "states_at_the_fermi_level_per_eV_per_atom": 0.41, "mean_states_per_eV_per_atom_in_ranges_from_the_fermi_level": {"−1.5 to 0 eV": 0.54, "−0.3 to 0 eV": 0.49, "0 to 0.3 eV": 0.37, "0 to 1.5 eV": 0.3}, "shares_at_the_fermi_level_percent": {"Ni 3d": 35, "Ga 4p": 19, "Pd 4d": 16, "Ga 4s": 4, "Zn 3d": 1, "the rest": 26}, "states_at_the_fermi_level_per_eV_per_atom_of_its_element": {"Ni 3d": 0.59, "Pd 4d": 0.27, "Zn 3d": 0.009, "Ga 4s": 0.064, "Ga 4p": 0.31}}, "structure": {"cell": {"a": 2.938, "c": 6.012}, "sites": [["Ni", "1a", 0, 0, 0], ["Pd", "1a", 0, 0, 0.4879], ["Zn", "1b", 0.5, 0.5, 0.7627], ["Ga", "1b", 0.5, 0.5, 0.2201]], "relaxed_in": "r²SCAN", "starting_structure": "a calculated one from the Alexandria database"}, "ground_state": {"method": "r²SCAN", "program": "our DFT code", "energy_above_hull_meV_per_atom": 56, "magnetic_order": "none"}, "notes_on_the_results": {"notes": ["Within 1.5 eV of the Fermi level the density of states, per eV and atom and averaged over about 0.1 eV, is highest (1.81) at the lower end of that range. Within 1.5 eV of the Fermi level it is lowest (0.21) at −0.90 eV."]}, "run_times": {"this_property": ["Our DFT code, r²SCAN single point with density of states (4 atoms, 864 k-points, 5,324-point k-mesh for the density of states): 35 s on 4 vCPUs (AMD EPYC)."]}}